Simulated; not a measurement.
{"formula": "BaHoFe2O5", "space_group": "Pmma", "property": "refractive index and optical absorption", "method": {"name": "r²SCAN+U by independent particles, moved to HSE06's gap, without excitons, local fields, phonons or spin–orbit coupling", "program": "our DFT code", "known_error": "We have no test on magnets or with 4f electrons held in the core, and in our tests on 54 other crystals with direct gaps over 1.2 eV, it missed the refractive index measured below the gap by 3% on average."}, "notes": ["In a magnet one shift for all transitions is crude, and those within an ion's own shell, which colour many such crystals, are missing. The 4f electrons of Ho are held in the core, so every transition from or to them is missing, and the real crystal can absorb light below these onsets.", "The onsets share the error of HSE06's gap. In our tests on 44 magnetic insulators of 3d metals, HSE06 missed the measured gap, mostly an edge of absorption, by 0.7 eV on average, and was usually too wide.", "The remaining notes are on the crystal's structure and ground state.", "Ho is calculated as trivalent, with its 4f electrons held in the core, so their moment and levels are left out. Its PAW file is pslibrary's, regenerated with an added f projector that was set by agreement with VASP.", "In our tests on oxides, the gap in r²SCAN with a U missed measured ones by 0.5 eV on average, and was about as often too wide as too narrow.", "r²SCAN+U can choose the wrong magnetic order, or give one to a crystal that really has none."], "caution": "Some of these results are doubtful; see the notes after them.", "structure": {"cell": {"a": 8.042, "b": 3.836, "c": 7.548}, "sites": [["Ba", "2a", 0, 0, 0], ["Ho", "2c", 0, 0, 0.5], ["Fe", "2f", 0.25, 0.5, 0.2561], ["Fe", "2f", 0.25, 0.5, 0.7299], ["O", "2e", 0.25, 0, 0.3159], ["O", "2e", 0.25, 0, 0.6758], ["O", "2f", 0.25, 0.5, 0.0052], ["O", "4j", 0.0125, 0.5, 0.3144]], "relaxed_in": "r²SCAN+U (U = 2.5 eV on Fe)", "starting_structure": "a measured one from the Crystallography Open Database"}, "values": {"refractive_index_at_long_wavelengths": 2.17, "electronic_permittivity": 4.7, "refractive_index_at_589_nm": 2.28, "refractive_index_at_589_nm_by_polarisation": {"along a": 2.34, "along b": 2.29, "along c": 2.22}, "birefringence_at_long_wavelengths": 0.064, "birefringence_at_589_nm": 0.114, "abbe_number": null, "onset_of_direct_absorption_at_1_per_μm_eV": 2.34, "onset_above_band_gap_eV": 0.38, "onset_of_direct_absorption_at_10_per_μm_eV": 3.23, "direct_absorption_at_589_nm_per_μm": 0.14, "efficiency_of_an_ideal_solar_cell_0.5_μm_thick_by_direct_absorption_percent": 8.2}, "ground_state": {"method": "r²SCAN+U", "program": "our DFT code", "energy_above_hull_meV_per_atom": 14, "magnetic_order_without_4f_moments": "antiferromagnetic"}, "notes_on_the_results": {"notes": ["Every transition is moved up by 0.58 eV, which makes the least direct gap 2.01 eV, as in HSE06. The band gap in HSE06 is 1.96 eV, and without phonons nothing is absorbed between the two.", "The transition across r²SCAN+U's least direct gap is weak: its Kane energy 2|p|²/m is 0.01 eV, as a mean over polarisations (0.03 along a, 0.00 along b and 0.00 along c). The first transition at that point whose mean Kane energy is 1 eV or more lies 2.54 eV higher.", "Direct absorption that is under 1 per μm, but can still matter in a thick piece, begins at the least direct gap of 2.01 eV.", "Some polarisation reaches 1 per μm at 2.33 eV, but from 2.63 to 3.09 eV none does, and only at 3.24 eV do they all. By axis, it is first reached at 2.33 eV along a, 2.34 eV along b and 3.18 eV along c. In between, the strongest absorption falls back to 0.05 per μm, at 2.92 eV.", "Up to 9 eV, the mean ε₂, smoothed, has peaks of 0.29 at 2.4 eV, 1.5 at 3.4 eV, 3.9 at 4.6 eV and 3.1 at 5.9 eV.", "Light of 589 nm lies above the direct gap, so the index there is the real part of a complex one, which we haven't tested and which can change fast with the wavelength. The mean index rises by 0.0433 from 656 to 486 nm, for an Abbe number of 29.7, which doesn't count, since the crystal absorbs at or near those wavelengths.", "Sunlight (AM1.5G) offers 15.5 mA/cm² above the band gap of 1.96 eV, of which a film 500 nm thick on a mirror, with no reflection at its front, absorbs 5.5. With only the radiative loss of a perfect absorber with that gap, a film's efficiency would be 8.2%.", "A weaker band lies below the main absorption, and the onset at 1 per μm may be either's.", "The remaining notes are on the crystal's structure and ground state.", "The lowest calculated mixture of competing phases rests on the fitted energy of Fe, with which that metal's compounds are usually off by 0.1 eV for each of its atoms, and seldom by over 0.3. Alloys and other metal-rich compounds of Fe are left out in r²SCAN+U, and one of them might lower the mixture."]}, "run_times": {"this_property": ["Our DFT code, HSE06 single point with band energies (36 atoms, 3×3×3 k-mesh, bands at 10 k-points, spin-polarised): 19 min on 32 vCPUs (AMD EPYC).", "Our DFT code, r²SCAN+U single point with independent-particle optics, 2 runs (36 atoms, 96 k-points, spin-polarised): 86 s (1 k-point for the optics, 126 empty bands) and 44 min (183 empty bands) on 16 vCPUs (AMD EPYC).", "Together these used 22 vCPU-hours."]}}